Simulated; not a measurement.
{"formula": "Zn3V2O8", "space_group": "Cmce", "property": "core-level shift in X-ray photoemission", "of": {"line": "Zn 2p", "reference": "zinc, in space group 194"}, "method": {"name": "r²SCAN without spin–orbit coupling, with a core electron taken out of one atom in a supercell of 104 atoms, and the valence electrons relaxed (ΔSCF). Our own script subtracts the reference crystal's result", "program": "VASP 6.6.1, with our DFT code and pydefect 0.10.1 for a charged supercell's images", "known_error": "In our tests on 16 lines of oxides with a gap, 11 shifts were 0.4 to 1.5 eV above the measured ones, by 1.1 on average, and the others, which were Ti's and those of the narrow-gap Bi₂O₂Se, were up to 0.8 below them."}, "notes": ["The hole leaves the supercell charged. The screening part includes a correction of +0.42 eV for its periodic images, with the electrons' permittivity of 4.5 to 4.6 that our DFT code gives in r²SCAN.", "Counted from the valence band's top, as the known error's measurements of such crystals are too, a shift tells as much of that top as of the atom's charge. Counted from the Fermi level, as most spectra are, the line would lie higher by up to that top's real distance from the conduction band. The top is r²SCAN's, whose error differs between kinds of state, so a small shift between two crystals with unlike tops may be the functional's.", "The sites of Zn are numbered as the structure lists them, and a value without a site is the mean over its atoms.", "A positive shift is a higher binding energy than the reference's. The initial-state part is from the level's depth in the ground state, and the screening part is positive where the hole is screened less well than in the reference. Satellites, vibrations and surfaces are left out.", "The level's depth is from the crystal's own cell, and the screening part from two runs of the supercell with the same settings, with the hole and without. There the hole's atom is a species of its own, and the others may have softer PAW files.", "The reference was calculated at its measured structure.", "The remaining notes are on the crystal's structure and ground state.", "In our tests on thirteen oxides of pentavalent V, the gap in r²SCAN was from 13% narrower than the measured one to 30% wider, and more often wider."], "values": {"binding_energy_from_the_valence_band_top_eV": 1019.48, "binding_energy_shift_eV": -2.32, "initial_state_part_eV": -4.24, "screening_part_eV": 1.92, "binding_energy_from_the_valence_band_top_by_site_eV": {"Zn1": 1019.57, "Zn2": 1019.43}, "binding_energy_shift_by_site_eV": {"Zn1": -2.23, "Zn2": -2.37}, "initial_state_part_by_site_eV": {"Zn1": -4.15, "Zn2": -4.28}, "screening_part_by_site_eV": {"Zn1": 1.92, "Zn2": 1.92}, "counted_from": "the valence band's top", "reference_counted_from": "the Fermi level"}, "structure": {"cell": {"a": 6.052, "b": 11.54, "c": 8.243}, "sites": [["Zn", "4a", 0, 0, 0], ["Zn", "8e", 0.25, 0.1361, 0.25], ["V", "8f", 0, 0.1223, 0.6202], ["O", "8f", 0, 0.0005, 0.7547], ["O", "8f", 0, 0.2501, 0.2277], ["O", "16g", 0.2284, 0.1183, 0.5011]], "relaxed_in": "r²SCAN", "starting_structure": "a calculated one from the Materials Project"}, "ground_state": {"method": "r²SCAN", "program": "our DFT code", "energy_above_hull_meV_per_atom": 0, "magnetic_order": "none"}, "run_times": {"this_property": ["Our DFT code, r²SCAN DFPT permittivity and Born charges with their ground state (26 atoms, 45 k-points): 1.7 min on 16 vCPUs (AMD EPYC).", "pydefect, image-charge correction: 1 s on 4 vCPUs (Intel Xeon).", "Its runs, timed or not, include those on its reference."]}}